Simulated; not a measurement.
{"material": "amorphous SiO₂/largely crystalline HfO₂ with an oxide layer of 75% Ca and 25% Zr", "family": "dipole layers between amorphous silica and largely crystalline hafnia", "design": {"dopant": "Ca", "codopant": "Zr", "share": 25}, "added_cations_1e14_per_cm2": {"Ca": 5.44, "Zr": 1.81}, "method": "Learned potentials made this structure. NEP89 quenched the two films, and PET-MAD relaxed them, and then, with every mass set to 25 u, melted the middle of the stack at 5000 K, held it at 3200 K for 4.5 ps, cooled it to 1400 K in 9 ps and then to 100 K, and relaxed it. r²SCAN at 500 eV (PAW, Γ point, dipole correction) then relaxed it for up to 12 steps, towards 0.12 eV/Å. Atoms tagged 0 stayed where the potentials put them, and those tagged 2 moved as one body. The undoped stacks' and crystalline oxides' values were calculated beforehand in the DFT code, with the same PAW files. A threshold shift is the vacuum step of a blank, which is the same stack with a layer of HfO₂, less this stack's.", "check_against_measurements": "This method missed its check: for six elements, differences between mean shifts were 0.32 V off, where 0.25 was allowed and predicting no change gives 0.44. That supports a large change's direction, and not its size. The other quantities are unchecked. No measured shift was compared for Ca. No measured shift was compared for Zr.", "limits": "There is no silicon channel, gate metal or fixed charge, and the layer was put at the interface by hand. The potentials have no explicit long-range electrostatics. PET-MAD's energies favour large dipoles more than r²SCAN's do, so it probably exaggerates differences between layers. The slab's free faces can set its gap. The melt's height is fixed by an assumed volume for each oxide, which the added thickness mostly repeats.", "note": "This is one small glass. Its step scatters from glass to glass by 0.6 to 1.2 V, depending on the layer, so only the mean of many is a prediction. A state's shares are as the DFT code divides it among the atoms, and another division would give other shares.", "zero_of_the_shifts": "The blank only adds HfO₂ to HfO₂, which should shift nothing, yet its vacuum step lies 0.26 ± 0.05 V from that of the stack with no layer, for an unknown cause. So the zero of these shifts is unsure by about that much, and those from the blank were mostly more negative than the measured ones.", "threshold_shift_of_all_cells_V": {"mean": -0.646, "standard_error": 0.07, "cells": 127, "mean_from_the_stack_with_no_layer": -0.382}, "r2SCAN": {"vacuum_step_hafnia_less_silica_eV": -0.28, "slab_gap_eV": 3.932, "highest_filled_state_shares": {"Si": 0.0, "O": 0.95, "Hf": 0.05, "Ca": 0.0, "Zr": 0.0}, "lowest_empty_state_shares": {"Si": 0.08, "O": 0.54, "Hf": 0.22, "Ca": 0.05, "Zr": 0.12}, "threshold_shift_V": -1.637, "largest_force_left_eV_per_angstrom": 0.073, "dopants": {"Ca": {"effective_coordination_number": 5.05, "oxygen_bond_angstrom": 2.373, "share_of_its_oxygens_on_Si": 0.48, "share_of_its_oxygens_on_Hf": 0.6}, "Zr": {"effective_coordination_number": 5.58, "oxygen_bond_angstrom": 2.109, "share_of_its_oxygens_on_Si": 0.58, "share_of_its_oxygens_on_Hf": 0.42}}, "Si_O_Si_bridges": 41, "oxygens_on_one_Si": 14, "O_O_bonds": 0}, "structure_from_the_learned_potentials": {"cell_angstrom": [10.5, 10.5, 29.0], "elements": "Si Si O O Si O Si O O O O O Si O O O Si O O O O Si O O Si O O O O O Si O O O O O O Si O O Si O O O Si O O O O O O Si O Si O O O Si O Si Si O Si Si Si Si Si O Si O Si O O O O Hf O Hf O O Hf O O Hf Hf Hf O Hf Hf O Hf O O O O O O O O Hf Hf O O O Hf Hf O Hf O O O O O Hf O O Hf Hf O O O Hf O O O O O Hf O O O Hf Hf O O O O Hf Hf Hf O O O O Ca O Ca O O Zr Ca O O O Zr Ca O Ca Ca O O O", "tags": "111011001010100101001111001110011000111011100111001000000111101000000110222122221111121121111222212122212212221121122211112111211122212211212121111111111111111111", "positions_angstrom": [[9.631, 5.385, 15.636], [10.018, 4.942, 11.492], [9.398, 7.858, 10.018], [8.092, 8.083, 7.868], [0.181, 2.714, 9.235], [7.083, 9.874, 10.896], [3.524, 4.917, 7.893], [3.116, 3.634, 6.949], [2.729, 0.495, 10.699], [4.098, 6.416, 5.402], [10.078, 3.992, 12.788], [0.769, 2.7, 5.972], [1.15, 0.484, 11.166], [2.774, 8.664, 6.371], [2.64, 6.227, 7.534], [7.701, 1.712, 9.812], [5.498, 5.743, 6.034], [0.061, 4.056, 10.199], [1.29, 6.825, 5.446], [4.812, 10.078, 5.966], [5.979, 4.761, 10.317], [5.114, 2.539, 12.635], [9.119, 8.447, 12.602], [4.239, 3.166, 11.417], [6.309, 0.128, 6.16], [5.06, 5.32, 7.54], [10.325, 6.57, 14.748], [0.906, 8.946, 14.086], [3.446, 4.676, 9.478], [6.863, 2.955, 7.603], [2.055, 2.389, 6.929], [5.145, 1.397, 9.526], [0.722, 9.314, 11.275], [10.346, 6.828, 7.787], [1.585, 2.335, 8.487], [8.13, 5.674, 8.881], [0.955, 1.05, 12.686], [7.527, 0.884, 11.229], [8.361, 5.248, 11.396], [6.619, 6.899, 5.978], [1.154, 7.527, 14.805], [0.164, 1.35, 10.174], [6.666, 7.275, 10.516], [3.594, 10.123, 8.401], [2.75, 7.057, 6.141], [6.478, 1.778, 12.126], [4.005, 5.771, 11.888], [4.658, 9.276, 10.561], [6.418, 1.572, 5.4], [9.166, 7.465, 5.546], [0.091, 4.059, 15.747], [3.431, 10.082, 6.794], [10.021, 4.987, 6.035], [7.791, 7.989, 6.26], [2.642, 0.963, 6.43], [6.151, 4.342, 5.426], [6.517, 0.387, 7.745], [10.128, 8.009, 11.434], [8.818, 0.827, 12.132], [4.083, 0.163, 9.815], [4.402, 4.648, 10.79], [9.66, 3.036, 7.956], [7.239, 5.755, 10.284], [9.029, 7.041, 8.707], [10.364, 6.546, 6.176], [6.956, 3.012, 5.97], [6.589, 1.735, 8.63], [8.534, 3.008, 5.573], [9.867, 3.431, 6.381], [0.246, 6.454, 11.622], [6.088, 8.652, 11.215], [7.341, 9.453, 5.707], [6.079, 7.434, 23.593], [8.471, 9.183, 21.586], [3.271, 0.433, 23.541], [5.797, 7.252, 18.056], [5.75, 2.184, 21.782], [9.888, 0.43, 22.072], [6.078, 0.434, 23.594], [3.222, 9.184, 21.584], [0.523, 7.328, 18.127], [2.221, 3.965, 13.627], [1.566, 2.525, 18.625], [3.455, 2.011, 19.297], [0.79, 2.784, 14.118], [7.223, 9.183, 23.171], [1.442, 5.397, 18.44], [5.658, 10.419, 17.027], [4.637, 7.434, 22.067], [4.391, 10.275, 15.523], [0.392, 0.673, 18.479], [9.729, 0.392, 19.975], [2.033, 7.691, 19.333], [5.75, 5.683, 21.781], [3.221, 2.185, 21.584], [0.829, 0.43, 23.597], [3.221, 5.687, 21.585], [1.746, 1.654, 15.473], [8.519, 3.934, 23.546], [0.171, 3.852, 18.04], [1.975, 5.681, 23.172], [6.078, 3.935, 23.595], [0.5, 9.182, 21.784], [5.703, 3.84, 13.443], [7.224, 5.683, 23.172], [1.974, 2.181, 23.172], [4.087, 3.692, 15.568], [7.224, 2.182, 23.172], [0.829, 3.932, 23.6], [3.27, 3.933, 23.54], [9.665, 5.843, 17.253], [4.528, 7.338, 19.95], [8.471, 2.184, 21.587], [3.401, 9.165, 19.571], [4.534, 0.423, 19.997], [3.271, 7.434, 23.543], [9.887, 7.431, 22.072], [4.638, 3.934, 22.067], [2.195, 0.154, 19.037], [4.347, 1.562, 17.533], [9.744, 1.964, 17.422], [3.224, 5.774, 19.333], [0.499, 5.681, 21.785], [10.196, 9.325, 17.914], [4.464, 9.064, 17.948], [9.743, 7.513, 19.756], [0.498, 2.182, 21.787], [3.682, 1.717, 15.455], [6.683, 5.532, 17.891], [7.147, 7.889, 19.352], [0.831, 7.431, 23.596], [1.976, 9.18, 23.171], [9.887, 3.931, 22.073], [8.609, 9.742, 15.056], [8.52, 7.434, 23.546], [8.52, 0.432, 23.544], [6.686, 1.564, 15.965], [8.576, 9.216, 19.387], [4.638, 0.435, 22.069], [8.476, 0.886, 16.206], [5.749, 9.184, 21.781], [9.445, 1.692, 14.562], [8.471, 5.685, 21.587], [4.207, 1.589, 13.519], [6.138, 4.384, 16.135], [6.262, 8.402, 16.432], [8.234, 5.706, 19.409], [9.746, 4.03, 19.698], [8.162, 5.07, 15.059], [3.908, 5.035, 14.017], [7.087, 7.644, 14.446], [4.058, 3.92, 19.734], [5.191, 6.261, 14.92], [2.55, 6.921, 14.146], [9.829, 10.199, 13.55], [7.999, 3.312, 13.407], [7.62, 10.381, 17.902], [3.878, 7.968, 15.852], [3.359, 7.962, 12.25], [1.517, 7.726, 16.384], [5.658, 8.323, 12.717], [4.027, 6.286, 17.624]]}, "structure_after_r2SCAN": {"cell_angstrom": [10.5, 10.5, 29.0], "elements": "Si Si O O Si O Si O O O O O Si O O O Si O O O O Si O O Si O O O O O Si O O O O O O Si O O Si O O O Si O O O O O O Si O Si O O O Si O Si Si O Si Si Si Si Si O Si O Si O O O O Hf O Hf O O Hf O O Hf Hf Hf O Hf Hf O Hf O O O O O O O O Hf Hf O O O Hf Hf O Hf O O O O O Hf O O Hf Hf O O O Hf O O O O O Hf O O O Hf Hf O O O O Hf Hf Hf O O O O Ca O Ca O O Zr Ca O O O Zr Ca O Ca Ca O O O", "tags": "111011001010100101001111001110011000111011100111001000000111101000000110222122221111121121111222212122212212221121122211112111211122212211212121111111111111111111", "positions_angstrom": [[9.929, 5.404, 15.654], [10.059, 4.926, 11.509], [9.423, 7.843, 10.021], [8.092, 8.083, 7.868], [0.183, 2.715, 9.236], [7.218, 9.838, 10.837], [3.524, 4.917, 7.893], [3.116, 3.634, 6.949], [2.774, 0.481, 10.667], [4.098, 6.416, 5.402], [10.176, 3.966, 12.795], [0.769, 2.7, 5.972], [1.201, 0.484, 11.124], [2.774, 8.664, 6.371], [2.64, 6.227, 7.534], [7.742, 1.684, 9.779], [5.498, 5.743, 6.034], [0.077, 4.051, 10.193], [1.29, 6.825, 5.446], [4.812, 10.078, 5.966], [6.033, 4.73, 10.263], [5.246, 2.535, 12.581], [9.208, 8.42, 12.636], [4.323, 3.154, 11.396], [6.309, 0.128, 6.16], [5.06, 5.32, 7.54], [10.629, 6.576, 14.747], [1.184, 8.894, 13.922], [3.47, 4.666, 9.477], [6.863, 2.955, 7.603], [2.055, 2.389, 6.929], [5.154, 1.422, 9.5], [0.716, 9.342, 11.246], [10.346, 6.828, 7.787], [1.585, 2.335, 8.487], [8.13, 5.674, 8.881], [1.091, 1.061, 12.643], [7.636, 0.851, 11.203], [8.414, 5.256, 11.398], [6.619, 6.899, 5.978], [1.447, 7.544, 14.767], [0.182, 1.346, 10.164], [6.695, 7.256, 10.508], [3.594, 10.123, 8.401], [2.75, 7.057, 6.141], [6.554, 1.7, 12.08], [4.134, 5.775, 11.854], [4.757, 9.304, 10.538], [6.418, 1.572, 5.4], [9.166, 7.465, 5.546], [0.376, 4.062, 15.718], [3.431, 10.082, 6.794], [10.021, 4.987, 6.035], [7.791, 7.989, 6.26], [2.642, 0.963, 6.43], [6.151, 4.342, 5.426], [6.517, 0.387, 7.745], [10.174, 7.989, 11.43], [8.899, 0.805, 12.162], [4.129, 0.162, 9.8], [4.469, 4.634, 10.763], [9.66, 3.036, 7.956], [7.278, 5.737, 10.296], [9.029, 7.041, 8.707], [10.364, 6.546, 6.176], [6.956, 3.012, 5.97], [6.589, 1.735, 8.63], [8.534, 3.008, 5.573], [9.867, 3.431, 6.381], [0.291, 6.438, 11.61], [6.183, 8.663, 11.194], [7.341, 9.453, 5.707], [6.634, 7.502, 23.563], [9.026, 9.251, 21.556], [3.826, 0.502, 23.51], [6.281, 7.361, 18.058], [6.305, 2.252, 21.752], [10.443, 0.498, 22.041], [6.633, 0.503, 23.563], [3.776, 9.253, 21.554], [0.981, 7.359, 18.101], [2.434, 4.015, 13.612], [2.067, 2.587, 18.539], [3.928, 2.077, 19.298], [1.036, 2.8, 14.091], [7.777, 9.251, 23.14], [1.932, 5.456, 18.375], [6.053, 10.498, 16.974], [5.192, 7.502, 22.036], [4.751, 10.343, 15.504], [0.884, 0.726, 18.446], [10.233, 0.459, 19.945], [2.531, 7.76, 19.243], [6.305, 5.751, 21.751], [3.776, 2.253, 21.554], [1.384, 0.499, 23.566], [3.776, 5.755, 21.554], [2.017, 1.669, 15.454], [9.074, 4.003, 23.515], [0.647, 3.896, 17.993], [2.529, 5.749, 23.141], [6.633, 4.003, 23.565], [1.054, 9.251, 21.753], [5.893, 3.827, 13.342], [7.778, 5.751, 23.142], [2.529, 2.25, 23.141], [4.371, 3.721, 15.544], [7.778, 2.251, 23.142], [1.384, 4.0, 23.569], [3.824, 4.002, 23.509], [10.085, 5.882, 17.255], [5.026, 7.418, 19.908], [9.026, 2.253, 21.557], [3.877, 9.243, 19.553], [5.061, 0.487, 19.943], [3.826, 7.502, 23.512], [10.441, 7.5, 22.042], [5.192, 4.003, 22.037], [2.653, 0.252, 19.151], [4.755, 1.625, 17.486], [10.185, 1.997, 17.428], [3.706, 5.842, 19.293], [1.054, 5.75, 21.754], [10.648, 9.405, 17.881], [4.877, 9.116, 17.89], [10.254, 7.584, 19.733], [1.053, 2.25, 21.756], [3.952, 1.747, 15.464], [7.153, 5.643, 17.889], [7.663, 7.94, 19.343], [1.385, 7.5, 23.566], [2.53, 9.249, 23.14], [10.441, 4.0, 22.042], [9.02, 9.712, 15.128], [9.075, 7.502, 23.516], [9.075, 0.5, 23.514], [7.146, 1.588, 15.916], [9.07, 9.284, 19.38], [5.193, 0.503, 22.038], [8.909, 0.872, 16.272], [6.304, 9.253, 21.75], [9.755, 1.652, 14.553], [9.026, 5.754, 21.556], [4.344, 1.624, 13.509], [6.363, 4.53, 16.227], [6.651, 8.439, 16.364], [8.716, 5.758, 19.394], [10.264, 4.09, 19.66], [8.445, 5.083, 15.119], [4.16, 5.049, 13.985], [7.377, 7.642, 14.363], [4.544, 3.989, 19.681], [5.484, 6.268, 14.839], [2.84, 6.904, 14.15], [10.048, 10.189, 13.52], [8.167, 3.133, 13.579], [8.002, 10.409, 17.92], [4.257, 7.995, 15.834], [3.486, 7.961, 12.25], [1.86, 7.825, 16.32], [5.774, 8.363, 12.705], [4.542, 6.305, 17.588]]}, "run_times": ["melt and quench of 2 cells with the learned potential PET-MAD, 64 runs (162 atoms): 1,955 to 5,903 s each on 4 vCPUs (AMD EPYC, Intel Xeon).", "r²SCAN relaxation, 127 runs (162 atoms): 81 to 926 s each on 16 vCPUs (AMD EPYC, Intel Xeon).", "HSE06 single point, 4 runs (162 atoms): 489 to 983 s each on 16 vCPUs (AMD EPYC, Intel Xeon)."]}